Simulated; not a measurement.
{"formula": "Ca2O(SO4)", "space_group": "C2/m", "property": "surface energy and band edges", "of": {"face": "(1 0 0)", "termination": "O, with 2 O at 0.83 Å, S at 0.99 Å, O at 2.35 Å, Ca at 2.91 Å and Ca at 4.49 Å beneath it as cut"}, "method": {"name": "r²SCAN on a slab, with HSE06 for the band edges that are marked so", "program": "dft", "known_error": "In our tests on ten faces, ionisation energies were on average 0.4 eV off in HSE06 and 0.8 in r²SCAN, and up to 1.1 and 1.7 too low (MgO), and seven faces' affinities 0.3 and 0.4 eV off on average, and up to 0.9 and 1.2; the surface energy is untested."}, "notes": ["The band edges are the crystal's own, and leave out the face's states in the gap.", "The cut isn't flat, but goes round some atoms.", "The cut breaks 26.1 Ca–O (2.47 to 2.84 Å) bonds per nm², for the two new faces together.", "The slab is bare and stoichiometric. A learned potential (PET-OMat) chose its cut and starting positions, from which r²SCAN relaxed it, with its middle held. A reconstruction may have been missed.", "The remaining notes are on the crystal's structure and ground state.", "The gap in r²SCAN is typically 20 to 30% too narrow, by our tests."], "caution": "Some of these results are doubtful; see the notes after them.", "values": {"surface_energy_J_per_m2": 0.67, "ionisation_energy_eV": 7.24, "electron_affinity_eV": 3.22, "ionisation_energy_hse06_eV": 7.98, "electron_affinity_hse06_eV": 3.0, "gap_at_face_eV": 3.89, "filled_surface_states_above_valence_top_eV": 0.13, "tensile_surface_stress_averaged_over_directions_N_per_m": -1.3, "outer_atoms_move_out_from_slab_middle_A": {"O": -0.81}}, "structure": {"cell": {"a": 12.158, "b": 5.533, "c": 6.926, "beta": 110.62}, "sites": [["Ca", "4i", 0.0076, 0, 0.7697], ["Ca", "4i", 0.3537, 0, 0.8845], ["S", "4i", 0.3147, 0, 0.3562], ["O", "4g", 0, 0.2495, 0], ["O", "4i", 0.1957, 0, 0.3654], ["O", "4i", 0.4019, 0, 0.5664], ["O", "8j", 0.1712, 0.2818, 0.7617]], "relaxed_in": "r²SCAN", "starting_structure": "a calculated one from the Open Quantum Materials Database", "slab": {"atoms": 48, "thickness_A": 17.1, "surface_cell": {"a": 5.53, "b": 6.93, "gamma": 90.0}}}, "ground_state": {"method": "r²SCAN", "program": "dft", "energy_above_hull_meV_per_atom": 99, "magnetic_order": "none"}, "notes_on_the_results": {"notes": ["Relaxing moves O atoms by up to 2.1 Å, so the values are of a face that has rearranged, and may no longer end as it was cut.", "The surface stress isn't converged with thickness: a thinner slab gives -1.5 N/m."]}, "run_times": {"this_property": ["The learned potential PET-OMat, first guess at the structure, which DFT may not use (16 atoms): 11 s on 4 vCPUs (Intel Xeon).", "The learned potential PET-OMat, screening and relaxations of candidate slabs, 3 runs (at most 128 atoms): from 2.1 min (1 face) to 13 min (13 faces) on 16 vCPUs (AMD EPYC), summing to 21 min.", "r²SCAN relaxation in a fixed cell, 6 runs (cell with vacuum): from 22 s (32 atoms, 9 k-points, 6 steps) to 1.9 min (96 atoms, 6 k-points, 6 steps) on 16 vCPUs (Intel Xeon), summing to 5.5 min.", "r²SCAN single point, 7 runs: from 9 s (32 atoms, 24 k-points) to 59 s (96 atoms, 6 k-points, cell with vacuum) on 16 vCPUs (Intel Xeon), summing to 3.3 min.", "r²SCAN single point, 5 runs: from 19 s (16 atoms, 60 k-points) to 57 s (32 atoms, 6 k-points, cell with vacuum) on 4 vCPUs (Intel Xeon), summing to 3.3 min.", "r²SCAN single point with band energies, 3 runs (cell with vacuum): from 60 s (48 atoms, 12 k-points, bands at 22 k-points) to 2.9 min (96 atoms, 6 k-points, bands at 17 k-points) on 16 vCPUs (Intel Xeon), summing to 5.1 min.", "r²SCAN single point with band energies, 2 runs (16 atoms, bands at 1 k-point): 10 s (30 k-points) and 10 s (36 k-points) on 4 vCPUs (Intel Xeon).", "HSE06 single point with band energies (16 atoms, 30 k-points, bands at 1 k-point): 16 s on 16 vCPUs (Intel Xeon).", "HSE06 single point, 3 runs (cell with vacuum): from 39 s (32 atoms, 6 k-points) to 76 s (64 atoms, 4 k-points) on 16 vCPUs (Intel Xeon), summing to 3.2 min.", "Together these used 10 vCPU-hours.", "These runs were for 3 cuts of its faces together."]}}